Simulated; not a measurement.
{"material": "amorphous Hf₇₄Ti₁₂Ta₈Mg₆ oxide", "family": "amorphous high-κ oxides", "design": {"base": "Hf", "second": "Mg", "second_percent": 6, "third": "Ta", "third_percent": 8, "fourth": "Ti", "fourth_percent": 12, "nitrogen": 0}, "nominal_atomic_percent": {"Hf": 24.83, "Mg": 2.01, "O": 66.44, "Ta": 2.68, "Ti": 4.03}, "method": "One cell of this glass, which learned potentials quenched from the melt and DFT then relaxed. One cell's values scatter about the glass's. Springs kept the hot anions from pairing. So fast a quench leaves more disorder than a real glass has, and the composition may really crystallise or unmix. VASP then calculated the cells in r²SCAN+rVV10 at one k-point, without spin. A cell counts as relaxed if no force is over 0.15 eV/Å. A learned potential proposes how the ions follow a strain or a field, and directions in which it slides are pinned. That can leave one cell's modulus a fifth too high. The moduli are Voigt's averages, an upper bound. Neighbours are counted within 1.32 times the cation's usual distance to its three nearest anions, and their means are over the cations. The mean bond length averages each kind of bond's median. The formation energy is from the elements' crystals and molecules, whose runs had their own cutoff and k-meshes, with no correction. The electrons' responses are plain r²SCAN's. The spectrum is of independent electrons on a finer mesh, with the empty bands raised by HSE06's shift. Tauc's line is fitted where α is 30,000 to 200,000 per cm, and no gap is given where it ends well below the cells' lowest transitions. The index is at 633 nm, from ε∞ in a finite field, with that spectrum's dispersion.", "check_against_measurements": {"summary": "Against measurements on dense films and bulk glasses of oxides and oxynitrides, this method's mean error, and its root-mean-square error in a change, were: density 1% low and 5% (45 cases); Young's modulus 18% low and 21% (29 cases); index 1% high and 3% (34 cases); dielectric constant κ 3% low and 37% (76 cases); Tauc gap 13% low and 23% (31 cases, and 1 with no value). Over amorphous materials of all sorts, they were 1% high and 2% for 50 bond lengths, and 1% high and 13% for 53 coordination numbers. No formation energy or thermal conductivity was compared.", "properties": {"density": {"bar": "met", "least_change_taken_as_resolved": "12%"}, "Young's modulus": {"bar": "missed, with an error in a change of 21% (23% among films), against a bar of 11% and 64% for predicting no change", "least_change_taken_as_resolved": "26%"}, "refractive index": {"bar": "missed, with an error in a change of 4.1% among films, against a bar of 3.5% and 19% for predicting no change", "least_change_taken_as_resolved": "7%"}, "dielectric constant κ": {"bar": "missed, with an error in a change of 37% (45% among films), against a bar of 15% and 90% for predicting no change", "least_change_taken_as_resolved": "57%"}, "Tauc gap": {"bar": "missed, with an error in a change of 23%, against a bar of 9% and 39% for predicting no change", "least_change_taken_as_resolved": "26%"}, "mean bond length": {"bar": "missed, with an error in a change of 2.7% among films, against a bar of 2% and 22% for predicting no change", "least_change_taken_as_resolved": "4%"}, "mean coordination number": {"bar": "missed, with an error in a change of 13% (15% among films), against a bar of 10% and 69% for predicting no change", "least_change_taken_as_resolved": "17%"}}}, "atoms_in_the_cell": {"Hf": 25, "Mg": 2, "O": 65, "Ta": 2, "Ti": 4}, "density_g_per_cm3": 8.385, "youngs_modulus_gpa": 120.613, "mean_coordination": 6.091, "mean_bond_length_angstrom": 2.069, "formation_energy_ev_per_atom": -3.587, "static_dielectric_constant": 18.47, "refractive_index": 2.102, "tauc_gap_ev": 4.359, "bulk_modulus_gpa": 133.503, "shear_modulus_gpa": 44.69, "electronic_dielectric_constant": 4.276, "hse06_gap_between_levels_at_gamma_ev": 4.376, "failures": [], "structure_from_the_learned_potential": {"cubic_cell_side_angstrom": 10.655, "positions_angstrom": {"Hf": [[5.641, 3.068, 9.38], [9.961, 9.754, 4.625], [8.488, 2.349, 4.297], [1.27, 7.265, 1.856], [9.797, 7.271, 9.903], [4.817, 8.987, 0.965], [9.044, 6.478, 6.765], [6.791, 8.441, 8.514], [2.347, 0.914, 2.705], [6.756, 7.547, 4.73], [2.096, 2.413, 10.102], [2.067, 4.064, 2.111], [3.589, 4.143, 6.997], [1.151, 7.08, 5.261], [1.639, 1.273, 5.783], [8.386, 8.916, 1.739], [4.23, 10.564, 8.325], [1.773, 9.623, 10.204], [7.249, 0.958, 6.943], [9.444, 4.158, 1.521], [9.975, 0.063, 8.279], [6.325, 4.339, 5.542], [3.9, 7.381, 7.563], [6.804, 5.949, 10.366], [10.058, 1.061, 1.049]], "Mg": [[3.937, 5.747, 0.749], [6.068, 3.903, 2.012]], "O": [[4.15, 4.191, 2.519], [8.983, 4.55, 7.408], [8.939, 1.837, 8.116], [6.1, 2.137, 0.671], [0.432, 5.387, 2.05], [5.282, 4.603, 0.039], [5.894, 1.206, 8.506], [0.818, 8.135, 3.615], [7.804, 7.878, 10.649], [2.756, 8.568, 0.983], [9.503, 10.334, 2.669], [2.606, 7.92, 6.169], [8.097, 10.036, 8.052], [7.646, 5.071, 1.391], [1.237, 6.924, 10.402], [6.5, 9.763, 1.817], [0.106, 6.456, 8.186], [9.726, 3.859, 3.592], [8.483, 0.375, 5.261], [2.344, 4.527, 0.078], [0.649, 3.6, 8.956], [10.335, 2.404, 5.494], [2.892, 6.194, 2.361], [0.5, 0.932, 9.745], [10.066, 7.929, 1.195], [5.613, 6.063, 3.888], [6.955, 3.611, 3.78], [4.577, 5.939, 6.266], [4.039, 10.464, 2.407], [7.697, 5.795, 5.404], [0.218, 10.601, 6.57], [3.588, 3.0, 8.855], [5.156, 8.987, 7.364], [7.473, 2.72, 6.042], [10.098, 8.081, 5.874], [0.934, 0.214, 4.125], [7.402, 7.985, 6.547], [7.374, 4.158, 9.374], [8.203, 6.829, 8.624], [5.54, 3.776, 7.446], [9.098, 2.692, 0.011], [5.331, 8.917, 4.339], [6.455, 1.108, 3.368], [1.91, 3.236, 6.319], [2.922, 2.268, 1.297], [5.364, 7.103, 0.942], [1.148, 10.64, 1.348], [10.597, 9.094, 9.329], [8.25, 8.283, 3.668], [10.557, 5.497, 5.64], [2.983, 8.837, 8.817], [5.594, 0.517, 5.948], [2.821, 0.67, 7.224], [5.56, 6.838, 8.882], [1.696, 2.791, 3.674], [8.414, 0.036, 0.416], [0.528, 2.816, 1.252], [8.567, 2.037, 2.232], [2.768, 5.663, 8.18], [9.763, 5.211, 10.301], [4.379, 3.795, 5.067], [2.146, 5.346, 4.594], [3.363, 0.91, 4.561], [5.498, 9.534, 9.865], [3.098, 0.5, 9.979]], "Ta": [[5.069, 0.093, 4.175], [9.277, 3.573, 8.922]], "Ti": [[7.084, 0.967, 1.539], [0.517, 3.898, 4.904], [3.969, 5.311, 3.98], [1.268, 5.438, 9.252]]}}, "structure_relaxed_by_dft": {"cubic_cell_side_angstrom": 10.653, "positions_angstrom": {"Hf": [[5.629, 3.072, 9.375], [9.97, 9.753, 4.63], [8.478, 2.34, 4.289], [1.275, 7.27, 1.855], [9.8, 7.277, 9.908], [4.812, 8.991, 0.963], [9.035, 6.48, 6.768], [6.798, 8.447, 8.519], [2.351, 0.897, 2.699], [6.759, 7.539, 4.734], [2.086, 2.409, 10.098], [2.062, 4.056, 2.119], [3.593, 4.145, 7.005], [1.147, 7.075, 5.266], [1.646, 1.29, 5.758], [8.393, 8.915, 1.754], [4.236, 10.57, 8.315], [1.77, 9.627, 10.189], [7.255, 0.961, 6.938], [9.445, 4.161, 1.521], [9.974, 0.059, 8.267], [6.317, 4.338, 5.533], [3.913, 7.377, 7.575], [6.815, 5.943, 10.366], [10.055, 1.064, 1.046]], "Mg": [[3.93, 5.758, 0.725], [6.06, 3.898, 2.005]], "O": [[4.149, 4.168, 2.525], [8.965, 4.55, 7.398], [8.937, 1.834, 8.108], [6.106, 2.147, 0.672], [0.432, 5.393, 2.038], [5.28, 4.602, 0.046], [5.894, 1.215, 8.504], [0.827, 8.13, 3.621], [7.812, 7.865, 0.009], [2.756, 8.563, 0.975], [9.493, 10.344, 2.675], [2.61, 7.902, 6.179], [8.094, 10.033, 8.057], [7.638, 5.058, 1.398], [1.234, 6.921, 10.402], [6.502, 9.749, 1.819], [0.107, 6.448, 8.185], [9.722, 3.866, 3.594], [8.476, 0.374, 5.258], [2.333, 4.518, 0.082], [0.635, 3.603, 8.96], [10.332, 2.397, 5.482], [2.894, 6.178, 2.35], [0.499, 0.927, 9.734], [10.086, 7.962, 1.189], [5.607, 6.056, 3.906], [6.95, 3.609, 3.771], [4.582, 5.93, 6.279], [4.052, 10.465, 2.395], [7.694, 5.798, 5.401], [0.217, 10.609, 6.549], [3.586, 3.007, 8.859], [5.164, 8.987, 7.367], [7.467, 2.714, 6.031], [10.102, 8.082, 5.884], [0.935, 0.213, 4.108], [7.4, 7.982, 6.55], [7.371, 4.153, 9.371], [8.206, 6.839, 8.628], [5.547, 3.779, 7.447], [9.095, 2.694, 0.01], [5.321, 8.901, 4.343], [6.479, 1.099, 3.377], [1.906, 3.249, 6.32], [2.907, 2.264, 1.293], [5.36, 7.108, 0.941], [1.148, 10.634, 1.339], [10.596, 9.086, 9.305], [8.261, 8.271, 3.669], [10.546, 5.498, 5.649], [2.989, 8.836, 8.811], [5.586, 0.509, 5.954], [2.821, 0.698, 7.218], [5.563, 6.832, 8.89], [1.694, 2.766, 3.681], [8.406, 0.036, 0.424], [0.516, 2.812, 1.265], [8.57, 2.042, 2.227], [2.779, 5.662, 8.195], [9.741, 5.215, 10.3], [4.37, 3.797, 5.071], [2.127, 5.34, 4.571], [3.368, 0.901, 4.552], [5.496, 9.536, 9.863], [3.094, 0.506, 9.967]], "Ta": [[5.076, 0.084, 4.178], [9.261, 3.572, 8.918]], "Ti": [[7.079, 0.964, 1.54], [0.505, 3.906, 4.905], [3.963, 5.306, 3.97], [1.27, 5.435, 9.252]]}}, "run_times": ["melt and quench on the learned potential PET-MAD-S 1.6 (with VASP's single points, to correct its pressure), 6 runs (98 to 102 atoms): 3,317 to 5,145 s each on 4 vCPUs (Intel Xeon).", "r²SCAN+rVV10 relaxation in VASP, 6 runs (98 to 102 atoms): 522 to 1,777 s each on 16 vCPUs (AMD EPYC, Intel Xeon).", "r²SCAN response to a field in VASP, 4 runs (98 to 102 atoms): 1,626 to 2,177 s each on 16 vCPUs (AMD EPYC).", "r²SCAN+rVV10 force constants in VASP, 4 runs (98 to 102 atoms): 853 to 1,367 s each on 16 vCPUs (AMD EPYC, Intel Xeon).", "r²SCAN+rVV10 elastic constants in VASP, 6 runs (98 to 102 atoms): 1,011 to 2,155 s each on 16 vCPUs (AMD EPYC, Intel Xeon).", "HSE06 levels in VASP, 4 runs (98 to 102 atoms): 178 to 497 s each on 16 vCPUs (AMD EPYC, Intel Xeon).", "r²SCAN optical spectrum in VASP, 4 runs (98 to 102 atoms): 886 to 1,095 s each on 16 vCPUs (AMD EPYC)."]}